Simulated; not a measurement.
{"material": "amorphous SiO₂/largely crystalline HfO₂ with an oxide layer of 50% Ge and 50% Y", "family": "dipole layers between amorphous silica and largely crystalline hafnia", "design": {"dopant": "Y", "codopant": "Ge", "share": 50}, "added_cations_1e14_per_cm2": {"Ge": 3.63, "Y": 3.63}, "method": "Learned potentials made this structure. NEP89 quenched the two films, and PET-MAD relaxed them, and then, with every mass set to 25 u, melted the middle of the stack at 5000 K, held it at 3200 K for 4.5 ps, cooled it to 1400 K in 9 ps and then to 100 K, and relaxed it. r²SCAN at 500 eV (PAW, Γ point, dipole correction) then relaxed it for up to 12 steps, towards 0.12 eV/Å. Atoms tagged 0 stayed where the potentials put them, and those tagged 2 moved as one body. The undoped stacks' and crystalline oxides' values were calculated beforehand in the DFT code, with the same PAW files. A threshold shift is the vacuum step of a blank, which is the same stack with a layer of HfO₂, less this stack's.", "check_against_measurements": "This method missed its check: for six elements, differences between mean shifts were 0.32 V off, where 0.25 was allowed and predicting no change gives 0.44. That supports a large change's direction, and not its size. The other quantities are unchecked. No measured shift was compared for Ge. Measured with Y alone, in other stacks: −0.14 V for 0.1 nm of its oxide, and −0.22 V for 0.7 nm (Zheng et al., IEEE Transactions on Electron Devices, 2022).", "limits": "There is no silicon channel, gate metal or fixed charge, and the layer was put at the interface by hand. The potentials have no explicit long-range electrostatics. PET-MAD's energies favour large dipoles more than r²SCAN's do, so it probably exaggerates differences between layers. The slab's free faces can set its gap. The melt's height is fixed by an assumed volume for each oxide, which the added thickness mostly repeats.", "note": "This is one small glass. Its step scatters from glass to glass by 0.6 to 1.2 V, depending on the layer, so only the mean of many is a prediction. A state's shares are as the DFT code divides it among the atoms, and another division would give other shares.", "zero_of_the_shifts": "The blank only adds HfO₂ to HfO₂, which should shift nothing, yet its vacuum step lies 0.26 ± 0.05 V from that of the stack with no layer, for an unknown cause. So the zero of these shifts is unsure by about that much, and those from the blank were mostly more negative than the measured ones. This layer's mean shift is negative from the blank and positive from the stack with no layer, so the calculation doesn't show which way it moves a threshold.", "threshold_shift_of_all_cells_V": {"mean": -0.162, "standard_error": 0.073, "cells": 127, "mean_from_the_stack_with_no_layer": 0.098}, "r2SCAN": {"vacuum_step_hafnia_less_silica_eV": -0.805, "slab_gap_eV": 3.658, "highest_filled_state_shares": {"Si": 0.04, "O": 0.96, "Hf": 0.0, "Y": 0.0, "Ge": 0.0}, "lowest_empty_state_shares": {"Si": 0.25, "O": 0.57, "Hf": 0.03, "Y": 0.04, "Ge": 0.11}, "threshold_shift_V": -0.979, "largest_force_left_eV_per_angstrom": 0.115, "dopants": {"Ge": {"effective_coordination_number": 3.96, "oxygen_bond_angstrom": 1.743, "share_of_its_oxygens_on_Si": 0.36, "share_of_its_oxygens_on_Hf": 0.43}, "Y": {"effective_coordination_number": 5.85, "oxygen_bond_angstrom": 2.323, "share_of_its_oxygens_on_Si": 0.67, "share_of_its_oxygens_on_Hf": 0.33}}, "Si_O_Si_bridges": 39, "oxygens_on_one_Si": 18, "O_O_bonds": 0}, "structure_from_the_learned_potentials": {"cell_angstrom": [10.5, 10.5, 29.0], "elements": "Si Si Si O O Si O Si O O O O O Si O Si O Si O O O Si O O Si O O O O O Si Si Si O Si Si O Si O O O O Si O Si O O O O O Si Si O O O Si Si O O O Si O O Si O O O O O O O O O O Hf O Hf Hf Hf O O Hf O O O O O O Hf Hf O Hf Hf O O Hf Hf O O Hf Hf Hf O O O Hf O Hf O Hf Hf O O O O O Hf O O Hf O O O O O O O O O O Hf O O O O O Hf O O Hf O O O Hf Y O Y O O O Ge O O Ge Y O O Y O Ge O O Ge O O O", "tags": "0111111110000101010111011111001000110011111001111100000000010000100101112111222211211221122121221212212121112212111211221111212112112221212222211111111111111111111111", "positions_angstrom": [[6.223, 4.49, 6.49], [5.783, 4.537, 9.425], [7.96, 2.774, 10.603], [2.52, 0.895, 12.377], [9.67, 4.772, 14.016], [2.667, 5.265, 9.875], [4.089, 4.623, 9.473], [9.618, 5.615, 15.411], [1.18, 4.638, 9.414], [4.187, 0.811, 5.839], [7.568, 8.087, 5.941], [6.368, 3.982, 8.018], [7.666, 4.291, 5.742], [2.971, 9.49, 15.621], [9.73, 7.758, 7.422], [4.035, 1.199, 11.904], [4.166, 2.169, 8.034], [5.271, 9.81, 13.953], [9.373, 4.705, 7.676], [0.448, 2.333, 11.472], [0.257, 7.106, 10.689], [1.185, 1.766, 12.777], [4.89, 8.663, 6.294], [9.19, 7.192, 15.17], [6.496, 7.289, 12.632], [6.527, 9.315, 10.378], [6.343, 5.951, 9.807], [8.34, 3.234, 12.125], [3.679, 10.112, 8.133], [10.27, 10.38, 7.15], [7.278, 10.35, 9.409], [9.988, 9.17, 8.164], [6.169, 7.696, 6.75], [6.127, 0.39, 8.315], [6.437, 7.603, 10.182], [2.582, 1.862, 16.561], [9.416, 6.224, 5.393], [9.2, 7.764, 5.887], [9.297, 3.559, 9.87], [3.129, 3.141, 15.724], [3.802, 9.173, 14.239], [2.456, 5.091, 11.501], [1.24, 7.713, 9.679], [8.571, 9.499, 8.841], [10.389, 3.931, 8.689], [5.274, 7.42, 11.53], [7.889, 1.216, 10.162], [6.47, 3.407, 10.392], [2.565, 6.841, 9.358], [6.329, 8.555, 13.772], [9.216, 4.729, 6.046], [3.746, 9.859, 6.513], [6.428, 7.874, 8.374], [5.076, 3.48, 5.884], [2.205, 9.547, 5.972], [0.645, 10.102, 5.817], [0.906, 2.618, 6.147], [0.977, 9.071, 8.784], [0.717, 1.18, 5.345], [4.297, 2.805, 12.148], [3.995, 2.358, 6.413], [5.842, 6.102, 6.452], [2.51, 2.918, 6.021], [4.596, 0.791, 8.796], [4.284, 0.916, 10.35], [0.59, 2.769, 7.767], [10.373, 3.712, 5.47], [0.284, 1.132, 13.907], [10.183, 8.895, 5.121], [7.645, 7.328, 11.464], [5.133, 0.351, 12.725], [1.487, 8.853, 15.81], [9.863, 4.796, 22.056], [8.217, 8.774, 19.984], [8.018, 5.053, 18.449], [5.756, 3.03, 15.157], [1.114, 0.661, 22.349], [6.363, 8.569, 23.446], [2.859, 3.323, 23.449], [6.363, 10.043, 22.057], [4.676, 3.541, 20.027], [9.864, 2.6, 19.644], [6.362, 2.071, 21.864], [6.472, 9.163, 18.181], [3.095, 6.388, 18.225], [4.611, 2.026, 23.822], [1.112, 2.031, 23.822], [4.631, 8.685, 19.845], [6.391, 2.389, 19.713], [9.862, 3.325, 23.449], [2.864, 10.046, 22.063], [9.86, 7.516, 19.764], [6.359, 3.321, 23.448], [6.379, 3.843, 18.183], [1.112, 7.279, 23.822], [9.866, 8.574, 23.45], [10.332, 8.071, 16.674], [2.863, 2.073, 21.863], [9.883, 4.323, 18.379], [4.612, 0.659, 22.348], [4.61, 5.908, 22.342], [8.214, 10.23, 18.475], [6.366, 7.319, 21.86], [4.678, 6.228, 20.235], [8.108, 2.026, 23.82], [1.299, 5.154, 18.339], [4.692, 0.958, 20.091], [2.994, 2.499, 19.695], [8.113, 7.276, 23.815], [1.112, 5.912, 22.346], [6.44, 7.719, 19.768], [1.108, 4.473, 23.875], [8.089, 3.528, 19.977], [2.989, 3.961, 18.189], [2.748, 0.608, 15.554], [4.611, 4.467, 23.87], [4.687, 5.1, 18.535], [1.132, 6.064, 20.238], [9.868, 2.075, 21.865], [2.863, 8.572, 23.448], [6.366, 1.179, 17.722], [2.615, 9.489, 18.719], [1.211, 3.474, 19.808], [7.89, 0.914, 20.154], [8.111, 4.469, 23.871], [8.153, 6.187, 20.19], [9.865, 10.046, 22.062], [8.843, 7.059, 17.858], [5.005, 5.476, 16.377], [6.362, 4.793, 22.056], [2.81, 7.595, 19.768], [8.928, 9.655, 16.477], [4.614, 7.274, 23.815], [2.861, 7.323, 21.862], [9.873, 7.325, 21.863], [8.066, 2.076, 15.37], [8.111, 5.908, 22.344], [1.051, 8.656, 20.56], [2.859, 4.795, 22.06], [8.112, 0.658, 22.349], [4.614, 9.716, 23.873], [8.111, 9.718, 23.874], [1.115, 9.721, 23.879], [4.636, 10.129, 18.394], [6.972, 7.1, 15.983], [10.199, 9.462, 18.522], [9.972, 1.063, 15.888], [0.83, 7.292, 18.282], [3.453, 1.436, 17.908], [5.894, 0.154, 15.215], [3.19, 4.016, 12.708], [4.054, 4.965, 13.852], [6.355, 6.454, 18.179], [6.513, 1.595, 15.983], [10.429, 4.33, 11.905], [1.71, 3.319, 13.331], [1.065, 2.084, 16.962], [7.563, 3.971, 14.03], [0.444, 5.711, 16.318], [1.119, 9.954, 19.409], [6.747, 6.094, 13.763], [9.274, 1.477, 18.09], [4.42, 4.213, 15.399], [4.091, 9.148, 16.737], [8.171, 5.078, 16.115], [1.096, 1.025, 20.111]]}, "structure_after_r2SCAN": {"cell_angstrom": [10.5, 10.5, 29.0], "elements": "Si Si Si O O Si O Si O O O O O Si O Si O Si O O O Si O O Si O O O O O Si Si Si O Si Si O Si O O O O Si O Si O O O O O Si Si O O O Si Si O O O Si O O Si O O O O O O O O O O Hf O Hf Hf Hf O O Hf O O O O O O Hf Hf O Hf Hf O O Hf Hf O O Hf Hf Hf O O O Hf O Hf O Hf Hf O O O O O Hf O O Hf O O O O O O O O O O Hf O O O O O Hf O O Hf O O O Hf Y O Y O O O Ge O O Ge Y O O Y O Ge O O Ge O O O", "tags": "0111111110000101010111011111001000110011111001111100000000010000100101112111222211211221122121221212212121112212111211221111212112112221212222211111111111111111111111", "positions_angstrom": [[6.223, 4.49, 6.49], [5.79, 4.54, 9.425], [7.998, 2.804, 10.614], [2.636, 0.995, 12.368], [9.834, 5.0, 13.842], [2.686, 5.285, 9.81], [4.094, 4.616, 9.417], [9.832, 5.871, 15.221], [1.192, 4.674, 9.356], [4.187, 0.811, 5.839], [7.568, 8.087, 5.941], [6.368, 3.982, 8.018], [7.666, 4.291, 5.742], [3.195, 9.737, 15.445], [9.73, 7.758, 7.422], [4.127, 1.33, 11.868], [4.166, 2.169, 8.034], [5.49, 9.998, 13.828], [9.373, 4.705, 7.676], [0.649, 2.477, 11.3], [0.298, 7.029, 10.651], [1.291, 1.888, 12.643], [4.89, 8.663, 6.294], [9.401, 7.44, 14.957], [6.62, 7.424, 12.551], [6.515, 9.352, 10.35], [6.299, 5.97, 9.8], [8.434, 3.287, 12.106], [3.679, 10.112, 8.133], [10.27, 10.38, 7.15], [7.292, 10.382, 9.406], [9.988, 9.17, 8.164], [6.169, 7.696, 6.75], [6.127, 0.39, 8.315], [6.45, 7.633, 10.134], [2.812, 2.095, 16.346], [9.416, 6.224, 5.393], [9.2, 7.764, 5.887], [9.306, 3.584, 9.854], [3.252, 3.422, 15.517], [4.026, 9.339, 14.085], [2.481, 5.174, 11.429], [1.249, 7.698, 9.651], [8.571, 9.499, 8.841], [10.389, 3.931, 8.689], [5.342, 7.491, 11.522], [7.911, 1.244, 10.156], [6.509, 3.438, 10.4], [2.58, 6.86, 9.282], [6.543, 8.746, 13.628], [9.216, 4.729, 6.046], [3.746, 9.859, 6.513], [6.428, 7.874, 8.374], [5.076, 3.48, 5.884], [2.205, 9.547, 5.972], [0.645, 10.102, 5.817], [0.906, 2.618, 6.147], [0.977, 9.071, 8.784], [0.717, 1.18, 5.345], [4.338, 2.944, 12.033], [3.995, 2.358, 6.413], [5.842, 6.102, 6.452], [2.51, 2.918, 6.021], [4.596, 0.791, 8.796], [4.298, 0.94, 10.333], [0.59, 2.769, 7.767], [10.373, 3.712, 5.47], [0.339, 1.251, 13.719], [10.183, 8.895, 5.121], [7.718, 7.388, 11.33], [5.325, 0.574, 12.637], [1.686, 9.167, 15.617], [10.085, 5.141, 21.829], [8.454, 9.091, 19.769], [8.246, 5.34, 18.242], [5.888, 3.236, 15.007], [1.336, 1.006, 22.122], [6.585, 8.915, 23.219], [3.081, 3.668, 23.221], [6.585, 10.388, 21.83], [4.89, 3.866, 19.807], [10.096, 2.92, 19.428], [6.584, 2.416, 21.636], [6.692, 9.445, 17.973], [3.316, 6.706, 18.03], [4.833, 2.372, 23.594], [1.334, 2.376, 23.594], [4.848, 9.004, 19.635], [6.612, 2.709, 19.506], [10.084, 3.67, 23.221], [3.086, 10.391, 21.835], [10.087, 7.832, 19.543], [6.581, 3.667, 23.221], [6.603, 4.136, 17.97], [1.335, 7.624, 23.595], [10.088, 8.919, 23.223], [10.52, 8.368, 16.448], [3.085, 2.419, 21.636], [10.115, 4.626, 18.169], [4.834, 1.005, 22.121], [4.832, 6.253, 22.114], [8.418, 10.532, 18.284], [6.588, 7.665, 21.632], [4.928, 6.557, 20.01], [8.33, 2.372, 23.592], [1.526, 5.473, 18.119], [4.904, 1.283, 19.882], [3.22, 2.816, 19.463], [8.335, 7.622, 23.588], [1.334, 6.258, 22.118], [6.66, 8.022, 19.547], [1.33, 4.819, 23.648], [8.314, 3.846, 19.769], [3.21, 4.272, 17.953], [3.062, 0.867, 15.321], [4.833, 4.813, 23.642], [4.906, 5.41, 18.327], [1.345, 6.407, 20.009], [10.09, 2.421, 21.638], [3.085, 8.917, 23.221], [6.559, 1.453, 17.551], [2.836, 9.844, 18.513], [1.445, 3.806, 19.588], [8.096, 1.23, 19.945], [8.333, 4.814, 23.644], [8.373, 6.514, 19.964], [10.087, 10.391, 21.834], [9.069, 7.36, 17.64], [5.195, 5.737, 16.178], [6.584, 5.138, 21.829], [3.018, 7.941, 19.544], [9.076, 9.914, 16.266], [4.836, 7.62, 23.588], [3.083, 7.668, 21.634], [10.095, 7.67, 21.635], [8.233, 2.328, 15.22], [8.333, 6.253, 22.117], [1.255, 9.003, 20.322], [3.081, 5.141, 21.832], [8.334, 1.003, 22.121], [4.837, 10.062, 23.646], [8.333, 10.063, 23.647], [1.337, 10.067, 23.651], [4.865, 10.437, 18.195], [7.202, 7.4, 15.82], [10.418, 9.793, 18.26], [10.136, 1.3, 15.718], [1.05, 7.612, 18.044], [3.732, 1.753, 17.671], [6.135, 0.34, 15.078], [3.247, 4.137, 12.653], [4.193, 5.154, 13.668], [6.583, 6.746, 17.955], [6.684, 1.825, 15.814], [10.548, 4.471, 11.779], [1.771, 3.429, 13.266], [1.297, 2.204, 16.79], [7.725, 4.188, 13.955], [0.677, 5.964, 16.096], [1.321, 10.294, 19.159], [6.889, 6.28, 13.703], [9.464, 1.791, 17.892], [4.582, 4.464, 15.238], [4.302, 9.397, 16.572], [8.409, 5.342, 15.963], [1.301, 1.354, 19.882]]}, "run_times": ["melt and quench of 2 cells with the learned potential PET-MAD, 64 runs (166 atoms): 2,985 to 5,822 s each on 4 vCPUs (AMD EPYC, Intel Xeon).", "r²SCAN relaxation, 128 runs (166 atoms): 103 to 894 s each on 16 vCPUs (AMD EPYC, Intel Xeon).", "HSE06 single point, 4 runs (166 atoms): 470 to 863 s each on 16 vCPUs (AMD EPYC, Intel Xeon)."]}